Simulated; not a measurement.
{"formula": "SrCaMgP2", "space_group": "Cmc2_1", "property": "Seebeck coefficient against doping and temperature", "of": {"carriers": "electrons"}, "method": {"name": "Boltzmann equation at a constant relaxation time, on r²SCAN's bands with spin–orbit coupling and without rVV10", "program": "The DFT code and BoltzTraP2 26.3.1", "known_error": "In our only tests with gaps over 1 eV in r²SCAN, on three oxides and TiCoSb, whose gaps reach 2.2 eV, it fell short of all 14 measured coefficients, typically by a third. Our checks add no k-points between the lines that a note describes, so a value can occasionally be off by several times what they show, above all where many bands cross near an edge, as in a supercell."}, "notes": ["Each mass is that of one parabolic band with as many electrons and the same conductivity or Seebeck coefficient.", "The values without an axis are for grains of all orientations side by side.", "While one sign of carrier conducts, the coefficient depends on how the relaxation time changes with energy, and not on its length. The second set of values has scattering in proportion to the density of states, which in doped crystals missed measurements by more, nearly always falling short, and sometimes had the wrong sign.", "Doping only moves the Fermi level in the static crystal's bands, which is crude at 10²¹ per cm³. Phonon drag and polarons are left out, and whether the crystal can be so doped or so heated isn't calculated.", "The remaining notes are on the crystal's structure and ground state.", "The gap in r²SCAN+rVV10 is typically 20 to 30% too narrow, by our tests."], "structure": {"cell": {"a": 4.263, "b": 16.576, "c": 6.967}, "sites": [["Sr", "4a", 0, 0.2002, 0], ["Ca", "4a", 0, 0.0303, 0.3127], ["Mg", "4a", 0, 0.4048, 0.1521], ["P", "4a", 0, 0.1683, 0.5574], ["P", "4a", 0, 0.4431, 0.5201]], "relaxed_in": "r²SCAN+rVV10", "starting_structure": "a calculated one from the Open Quantum Materials Database"}, "values": {"net_doping_per_cm3": [1e+18, 1e+19, 1e+20, 1e+21], "seebeck_coefficient_microvolt_per_K": {"300 K": [-401, -211, -68, -30], "600 K": [-493, -298, -126, -55], "900 K": [-554, -358, -178, -79]}, "seebeck_coefficient_with_scattering_by_density_of_states_microvolt_per_K": {"300 K": [-354, -168, -40, -1], "600 K": [-441, -246, -79, 12], "900 K": [-490, -294, -111, 11]}, "seebeck_coefficient_by_axis_microvolt_per_K": {"a": {"300 K": [-401, -211, -68, -28], "600 K": [-493, -298, -126, -52], "900 K": [-552, -356, -175, -74]}, "b": {"300 K": [-402, -212, -69, 0], "600 K": [-494, -299, -126, -10], "900 K": [-548, -352, -168, -32]}, "c": {"300 K": [-401, -211, -68, -49], "600 K": [-495, -300, -131, -81], "900 K": [-566, -370, -196, -109]}}, "conductivity_over_relaxation_time_1e18_per_ohm_m_s": {"300 K": [0.073, 0.73, 6.7, 42], "600 K": [0.069, 0.69, 6.4, 40], "900 K": [0.064, 0.63, 5.9, 39]}, "conductivity_over_relaxation_time_by_axis_1e18_per_ohm_m_s": {"a": {"300 K": [0.15, 1.5, 14, 81], "600 K": [0.14, 1.4, 13, 79], "900 K": [0.13, 1.3, 12, 75]}, "b": {"300 K": [0.031, 0.3, 2.8, 14], "600 K": [0.029, 0.29, 2.7, 13], "900 K": [0.027, 0.26, 2.5, 12]}, "c": {"300 K": [0.037, 0.36, 3.3, 31], "600 K": [0.035, 0.34, 3.2, 30], "900 K": [0.033, 0.33, 3.1, 29]}}, "undoped_seebeck_coefficient_microvolt_per_K": {"900 K": -308}, "undoped_seebeck_coefficient_with_scattering_by_density_of_states_microvolt_per_K": {"900 K": -590}, "undoped_seebeck_coefficient_by_axis_microvolt_per_K": {"a": {"900 K": -700}, "b": {"900 K": -296}, "c": {"900 K": 325}}, "undoped_conductivity_over_relaxation_time_1e18_per_ohm_m_s": {"900 K": 0.00073}, "undoped_conductivity_over_relaxation_time_by_axis_1e18_per_ohm_m_s": {"a": {"900 K": 0.0012}, "b": {"900 K": 0.00031}, "c": {"900 K": 0.00071}}, "undoped_carriers_of_each_sign_per_cm3": {"900 K": 7700000000000000.0}, "fermi_level_above_the_conduction_band_bottom_eV": {"300 K": [-0.05, 0.01, 0.15, 0.49], "600 K": [-0.17, -0.04, 0.13, 0.48], "900 K": [-0.3, -0.12, 0.1, 0.45]}, "conductivity_mass_in_electron_masses": {"300 K": [0.38, 0.39, 0.42, 0.67], "600 K": [0.41, 0.41, 0.44, 0.7], "900 K": [0.44, 0.45, 0.47, 0.73]}, "seebeck_mass_in_electron_masses": {"300 K": [0.49, 0.49, 0.5, 0.99], "600 K": [0.5, 0.5, 0.52, 0.93], "900 K": [0.53, 0.54, 0.57, 0.91]}, "highest_power_factor_over_relaxation_time_1e10_W_per_m_K2_s": {"300 K": 3.9, "600 K": 12, "900 K": 24}, "doping_at_that_power_factor_per_cm3": {"300 K": 8e+20, "600 K": 9e+20, "900 K": 9e+20}, "seebeck_coefficient_at_that_power_factor_microvolt_per_K": {"300 K": -33, "600 K": -58, "900 K": -83}, "with_a_coefficient_of_at_least_100_microvolt_per_K": {"highest_power_factor_over_relaxation_time_1e10_W_per_m_K2_s": {"300 K": 3.7, "600 K": 10, "900 K": 23}, "doping_at_that_power_factor_per_cm3": {"300 K": 3e+19, "600 K": 9e+19, "900 K": 5e+20}, "seebeck_coefficient_at_that_power_factor_microvolt_per_K": {"300 K": -134, "600 K": -134, "900 K": -101}}, "gap_of_these_bands_eV": 1.44}, "ground_state": {"method": "r²SCAN+rVV10", "program": "dft", "energy_above_hull_meV_per_atom": 0, "magnetic_order": "none"}, "notes_on_the_results": {"notes": ["The bands have a gap of 1.44 eV, against a gap of 1.44 eV without spin–orbit coupling.", "Within 0.3 eV of their bottom, the conduction bands have minima at the zone-boundary point k = (0, 1, 0) (one valley). Here k is in the reciprocal axes of the conventional cell. Valleys with a barrier of under 15 meV between them count as one. Where two bands cross, the interpolation can make the crossing look like a valley.", "The sums count the calculated bands' states within 1.2 eV of the band edges, with BoltzTraP2's limit on the Fermi function's argument (fd._FD_XMAX) set to 60. For the second set, our script finds the mean squared velocity at each energy in bins of 0.005 meV, on up to eight randomly shifted k-meshes.", "BoltzTraP2 interpolated the bands from 352 k-points that symmetry leaves distinct, and misses further points near the edges by about 1 meV. The crystal's lattice planes lie up to 8.3 Å apart, so each k-point near a band edge was put on a line of 12 across the zone, at right angles to those planes. As a check, the sums were repeated with lines of half as many, and with a Fourier series that is smoother from one line to the next, each time with other random shifts. That changes the given tables of Seebeck coefficients and conductivities by 2% or less, with a coefficient's size taken as at least 86 μV/K and at most 500.", "The undoped values hang on the gap, and the coefficient above all on the assumption that electrons and holes have the same relaxation time. At 900 K they hold only for a perfect crystal, since a real one's defects can outnumber so few carriers. At 300 and 600 K so few carriers cross the gap that they aren't given.", "The highest power factor is sought among the dopings of 10¹⁷ to 10²¹ per cm³ that give the coefficient the carriers' own sign, and leave the Fermi level within 0.5 eV of the gap. At 300, 600 and 900 K its coefficient is under 100 μV/K in size, so the carriers' own conduction of heat would leave a poor thermoelectric."]}, "run_times": {"this_property": ["r²SCAN single point, 2 runs (10 atoms): 13 s (48 k-points) and 24 s (162 k-points) on 4 vCPUs (AMD EPYC).", "r²SCAN single point with band energies, 3 runs (10 atoms, 48 k-points): from 13 s (bands at 8 k-points) to 26 s (bands at 67 k-points) on 4 vCPUs (AMD EPYC), summing to 52 s.", "r²SCAN+SOC single point with band energies, 3 runs (10 atoms, 48 k-points): from 20 s (bands at 40 k-points) to 31 s (bands at 77 k-points) on 16 vCPUs (AMD EPYC), summing to 78 s.", "r²SCAN+SOC single point with band energies (10 atoms, 48 k-points, bands at 187 k-points): 5.8 min on 16 vCPUs (Intel Xeon).", "BoltzTraP2, band interpolation and Boltzmann transport, 3 runs (10 atoms, 18 bands): from 20 s (352 irreducible k-points) to 22 s (253 irreducible k-points) on 4 vCPUs (AMD EPYC), summing to 63 s.", "BoltzTraP2, band interpolation and search for valleys (10 atoms, 18 bands, 171 irreducible k-points): 3 s on 4 vCPUs (Intel Xeon).", "Together these used 2.1 vCPU-hours."]}}